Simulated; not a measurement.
{"material": "HfO2 with Sr on 3.12% of the cation sites and compensating vacancies on 1.56% of the O sites, as a (111) film at 0% biaxial strain", "series": ["Fluorite oxides with 1 Sr on cation sites and 1 anion vacancy, in a cell of 32 formula units, as a (111) film at 0% strain: the host changes", "HfO2 with 1 X on cation sites and 1 anion vacancy, in a cell of 32 formula units, as a (111) film at 0% strain: the element X changes", "HfO2 with n Sr on cation sites and n anion vacancies, in a cell of 32 formula units, as a (111) film at 0% strain: the number n changes", "HfO2 with 1 Sr on cation sites and 1 anion vacancy, in a cell of 32 formula units, as a (111) film: the strain changes"], "method": "Plane-wave PAW DFT in our DFT code, with static nuclei, in a neutral periodic cell of 32 formula units, Hf31SrO63. Structures were searched with the learned potential PET-MAD, which also proposed the steps, and relaxed on r²SCAN+rVV10's forces at the k-point (¼, ¼, ¼). Values in r²SCAN, PBEsol and LDA are each relaxed again in that functional, on its own lattice, and HSE06's are single points on the r²SCAN+rVV10 structures. Energies, gaps and charges are taken on four k-points that include Γ, after a search for lower electronic states, which also tries spin in the main method, and in the others if the gap is narrow. A gap is between the last filled and the first empty level there, a defect's included. The smooth cutoff is centred at 570 eV, or 510 eV in HSE06. The film is a bulk cell with no surfaces, whose plane is held at this strain from the same composition's stress-free polar phase (positive is tensile). It can stretch and shear out of that plane. The polar phase's long axis is a, its polar and spacer layers alternate along b, and its polar axis is c. Space groups are those of the pure oxides. The starting state was tested for a plateau by relaxing its atoms further, towards 0.001 eV/Å, and then its cell if they moved, and any fall of over 0.5 meV per formula unit was kept. The reversed states and any minimum on a route weren't tested so. The cations are in one fixed quasi-random arrangement. Coordinations are Hoppe's effective ones, with their weighted bond lengths. The dopants' and vacancies' sites aren't searched again in the reversed state, so it can differ in energy. Uniform reversal is a climbing elastic band on which the rows of anions along c are held in step, as is the ions' net shift along a and b. The atoms are otherwise free. A barrier is its top over the starting state. That top wasn't tested for a second unstable direction, so a lower way may lie beside it. The polarisation is half the charge that a reversal moves along c, by Berry phases. Those phases, and the images' and the reversed state's energies, are at (¼, ¼, ¼). The steepest slope is the field along c at which the band's own path would run downhill throughout. Nothing is relaxed in a field, so it only estimates the intrinsic coercive field. Real films switch by nuclei and moving walls, at lower fields. The free path holds no atoms, and its barrier depends on the cell's size. It was searched with PET-MAD, on which its way between the saddles rests. The other methods have only the saddle that is highest in the main one.", "known_errors": ["The checks against measurements give mean differences, for r²SCAN+rVV10 unless another method is named. Our marks were set beforehand. A value's is in brackets, and changes between compositions or stresses have to be within 50% of their size, with 80% going the right way.", "The polarisation by the tetragonal route, against spontaneous ones inferred from Y-doped HfO2 films: 12% off on 3 values (mark 20%). This met our marks.", "That polarisation, against √3 times the remanent one of (111) HfO2 films with Ce, Y or Zr: 2.1 times as large on 5 values (mark 20%); the changes are 46% off; 2 of 2 go the right way. This missed our marks. A remanent value counts only the part of a film that is polar and switches.", "The steepest slope of a uniform reversal's energy against its polarisation, on the route where it's least, against the coercive fields along c of (111) HfO2 films with Ce, Y or Zr: 7.7 times as large on 5 values (mark 50%). This missed our marks. Films switch by nuclei and moving walls.", "Barriers have no measured values. Other dopants weren't checked, nor the effects of vacancies or strain.", "VASP's r²SCAN+rVV10 differs by 4% on 22 barriers (of 74 meV per formula unit on average).", "In undoped crystals, on 24 barriers (of 106 meV per formula unit on average), the differences from the RPA are 5% for r²SCAN+rVV10, 7% for r²SCAN, 5% for PBEsol, 9% for LDA and 12% for HSE06.", "The free path is searched twice, the second time harder, and the lower sound one is kept. ", "Our DFT code warns that the Berry phases' mesh is coarse, but 2×2×4 k-points changed 15 polarisations by 0.3% at most.", "Another quasi-random arrangement of the dopants changed 48 uniform barriers by 11% on average, and 37 meV per formula unit at most."], "starting_state": {"r²SCAN+rVV10": {"a_b_c_A": [5.243, 5.024, 5.066], "volume_per_cation_site_A3": 33.36, "by_element": {"Sr": {"coordination": 6.3, "bond_A": 2.435, "bader_charge_e": 1.59}, "Hf": {"coordination": 6.7, "bond_A": 2.128, "bader_charge_e": 2.73}, "O": {"coordination": 3.4, "bond_A": 2.129, "bader_charge_e": -1.37}}, "mean_anion_shifts_from_fluorite_A": {"tetragonal_along_a": 0.346, "polar_along_c": 0.281, "antipolar_along_c": 0.282}, "mean_stress_in_the_plane_GPa": 0.0}, "gap_eV": {"r²SCAN+rVV10": 4.16, "HSE06": 5.29}}, "uniform_reversal": {"by the tetragonal structure": {"motion": "The threefold oxygens go back through their fluorite sites, and the same layers end polar.", "barrier_meV_per_formula_unit": {"r²SCAN+rVV10": 67.6, "r²SCAN": 66.8, "PBEsol": 62.6, "LDA": 64.7, "HSE06": 63.7}, "polarisation_uC_per_cm2": {"r²SCAN+rVV10": 49.3, "r²SCAN": 47.6, "PBEsol": 49.7, "LDA": 52.0}, "steepest_slope_as_a_field_there_and_back_MV_per_cm": {"r²SCAN+rVV10": [19.1, 12.0], "r²SCAN": [19.0, 11.6], "PBEsol": [17.9, 12.1], "LDA": [18.3, 12.5]}, "reversed_state's_energy_meV_per_formula_unit": {"r²SCAN+rVV10": 31.0, "r²SCAN": 28.9, "PBEsol": 26.7, "LDA": 28.4}, "r²SCAN+rVV10": {"tetragonal_minimum": "a distorted one, in which only 18% of the Hf and Zr that could have eight bonds keep them", "polarisation_normal_to_the_film_uC_per_cm2": 28.7, "anions'_mean_travel_against_the_cations_A": 0.535, "effective_charge_of_an_anion_over_that_travel_e": -1.95, "images": {"charge_switched_uC_per_cm2": [0.0, 6.5, 13.5, 21.0, 29.0, 41.6, 50.5, 57.6, 65.9, 73.8, 83.7, 92.2, 98.6], "energy_meV_per_formula_unit": [0.0, 13.1, 40.4, 60.9, 67.5, 60.1, 52.6, 57.7, 65.0, 67.5, 60.4, 40.9, 31.0], "largest_force_left_eV_per_A": 0.04}}, "top": {"r²SCAN+rVV10": {"a_b_c_A": [5.188, 5.057, 5.073], "angles_deg": [89.5, 90.6, 90.2], "volume_per_cation_site_A3": 33.27, "by_element": {"Sr": {"coordination": 6.8, "bond_A": 2.453, "bader_charge_e": 1.59}, "Hf": {"coordination": 6.4, "bond_A": 2.123, "bader_charge_e": 2.73}, "O": {"coordination": 3.2, "bond_A": 2.127, "bader_charge_e": -1.37}}, "mean_anion_shifts_from_fluorite_A": {"tetragonal_along_a": 0.284, "polar_along_c": 0.117, "antipolar_along_c": 0.091}, "mean_stress_in_the_plane_GPa": -1.2}, "gap_eV": {"r²SCAN+rVV10": 4.72, "HSE06": 5.87}}}, "with the layers changing roles": {"motion": "The spacer layers turn polar as the polar ones turn into spacers. Halfway is the Pbcn structure, or the tetragonal one where the antipolar shift vanishes.", "barrier_meV_per_formula_unit": {"r²SCAN+rVV10": 92.3, "r²SCAN": 69.7, "PBEsol": 84.0, "HSE06": 61.4}, "HSE06_along_the_band": {"about": "The r²SCAN+rVV10 top is image 6, where the start is 0. HSE06 was run on each inner image whose r²SCAN+rVV10 energy over the start is positive and exceeds 80% of HSE06's at that top, and its highest counts as its top. Its own path wasn't relaxed.", "energy_by_image_meV_per_formula_unit": {"3": 43.3, "4": 53.3, "5": 59.4, "6": 61.0, "7": 61.4, "8": 60.8, "9": 55.1, "10": 41.6}}, "another_way": "In r²SCAN+rVV10 this band keeps an antipolar shift halfway, as the Pbcn structure does. A second band to the same state, begun by the tetragonal structure, has a barrier of 79.7 meV per formula unit. So this route's other values aren't for the lowest way to that state.", "polarisation_uC_per_cm2": {"r²SCAN+rVV10": 50.0, "r²SCAN": 47.8, "PBEsol": 50.0, "LDA": 52.6}, "steepest_slope_as_a_field_there_and_back_MV_per_cm": {"r²SCAN+rVV10": [15.4, 13.5], "r²SCAN": [13.1, 11.1], "PBEsol": [14.6, 12.4]}, "reversed_state's_energy_meV_per_formula_unit": {"r²SCAN+rVV10": 22.4, "r²SCAN": 20.5, "PBEsol": 21.3, "LDA": 23.7}, "no_field": "In LDA the band takes another way, or is too irregular for one.", "antipolar_shift_near_halfway_A": {"r²SCAN+rVV10": 0.25, "r²SCAN": 0.28, "PBEsol": 0.25, "LDA": 0.02}, "r²SCAN+rVV10": {"polarisation_normal_to_the_film_uC_per_cm2": 29.1, "anions'_mean_travel_against_the_cations_A": 0.543, "effective_charge_of_an_anion_over_that_travel_e": -1.95, "images": {"charge_switched_uC_per_cm2": [0.0, 8.1, 16.9, 25.9, 34.9, 44.6, 55.1, 61.2, 67.5, 75.2, 83.8, 92.2, 99.9], "energy_meV_per_formula_unit": [0.0, 13.1, 41.0, 63.5, 78.7, 88.7, 92.5, 91.9, 87.7, 76.3, 55.6, 32.8, 22.4], "largest_force_left_eV_per_A": 0.04}}, "top": {"r²SCAN+rVV10": {"a_b_c_A": [5.423, 5.0, 5.145], "angles_deg": [89.4, 87.2, 88.2], "volume_per_cation_site_A3": 34.82, "by_element": {"Sr": {"coordination": 6.1, "bond_A": 2.426, "bader_charge_e": 1.6}, "Hf": {"coordination": 5.9, "bond_A": 2.092, "bader_charge_e": 2.73}, "O": {"coordination": 3.0, "bond_A": 2.097, "bader_charge_e": -1.37}}, "mean_anion_shifts_from_fluorite_A": {"tetragonal_along_a": 0.415, "polar_along_c": -0.015, "antipolar_along_c": 0.252}, "mean_stress_in_the_plane_GPa": -0.8}, "gap_eV": {"r²SCAN+rVV10": 4.23, "HSE06": 5.36}}}, "across the cation planes": {"motion": "The threefold oxygens go on through a plane of cations, by the Pbcm structure. That moves charge the opposite way to the other two routes.", "barrier_meV_per_formula_unit": {"r²SCAN+rVV10": 161.7, "r²SCAN": 173.0, "PBEsol": 161.8, "LDA": 158.9, "HSE06": 187.5}, "polarisation_uC_per_cm2": {"r²SCAN+rVV10": 65.9, "r²SCAN": 67.1, "PBEsol": 65.7, "LDA": 65.4}, "steepest_slope_as_a_field_there_and_back_MV_per_cm": {"r²SCAN+rVV10": [19.6, 18.1], "r²SCAN": [20.1, 18.9], "PBEsol": [20.2, 18.6], "LDA": [21.5, 19.7]}, "reversed_state's_energy_meV_per_formula_unit": {"r²SCAN+rVV10": -0.1, "r²SCAN": -0.1, "PBEsol": -0.1, "LDA": -0.2}, "r²SCAN+rVV10": {"polarisation_normal_to_the_film_uC_per_cm2": 38.4, "anions'_mean_travel_against_the_cations_A": 0.684, "effective_charge_of_an_anion_over_that_travel_e": -2.04, "images": {"charge_switched_uC_per_cm2": [0.0, 7.1, 17.0, 29.8, 46.0, 64.9, 84.2, 101.0, 114.5, 124.7, 131.8], "energy_meV_per_formula_unit": [0.0, 9.5, 44.7, 95.2, 142.0, 161.2, 140.9, 92.6, 42.6, 9.4, -0.1], "largest_force_left_eV_per_A": 0.04}}, "top": {"r²SCAN+rVV10": {"a_b_c_A": [5.276, 4.974, 4.999], "angles_deg": [91.3, 90.4, 90.2], "volume_per_cation_site_A3": 32.78, "by_element": {"Sr": {"coordination": 6.2, "bond_A": 2.457, "bader_charge_e": 1.59}, "Hf": {"coordination": 6.1, "bond_A": 2.113, "bader_charge_e": 2.71}, "O": {"coordination": 3.1, "bond_A": 2.104, "bader_charge_e": -1.36}}, "mean_anion_shifts_from_fluorite_A": {"tetragonal_along_a": 0.355, "polar_along_c": 0.61, "antipolar_along_c": 0.608}, "mean_stress_in_the_plane_GPa": 0.9}, "gap_eV": {"r²SCAN+rVV10": 3.94, "HSE06": 5.02}}}}, "easiest_uniform_route": {"r²SCAN+rVV10": "by the tetragonal structure", "r²SCAN": "by the tetragonal structure", "PBEsol": "by the tetragonal structure", "HSE06": "with the layers changing roles", "note": "r²SCAN+rVV10 counts the second band with the layers changing roles. The other methods have only the first bands."}, "lowest_free_path_found": {"search": "PET-MAD relaxed 14 paths, towards 3 reversed states. The one that was kept, by its r²SCAN+rVV10 top, began as the route across the cation planes, taken by single rows of oxygen. It has 7 high summits in PET-MAD, of which r²SCAN+rVV10 refined 1. No path began from the second, lower band with the layers changing roles, which might have led to a lower one.", "barrier_meV_per_formula_unit": {"r²SCAN+rVV10": 50.8, "r²SCAN": 49.7, "PBEsol": 46.7, "LDA": 50.7, "HSE06": 48.0}, "PET-MAD": {"deepest_well_on_the_way_under_both_polar_states_meV_per_formula_unit": 13}, "r²SCAN+rVV10": {"barrier_eV_per_cell": 1.63, "barrier_over_the_lowest_uniform_one": 0.75, "rows_of_oxygen_at_the_top": {"under a fifth of the way": 4, "on their way": 4, "over four fifths of the way": 0}}, "top": {"r²SCAN+rVV10": {"a_b_c_A": [5.208, 5.051, 5.132], "angles_deg": [88.9, 89.7, 90.1], "volume_per_cation_site_A3": 33.74, "by_element": {"Sr": {"coordination": 6.2, "bond_A": 2.449, "bader_charge_e": 1.59}, "Hf": {"coordination": 6.5, "bond_A": 2.128, "bader_charge_e": 2.72}, "O": {"coordination": 3.3, "bond_A": 2.127, "bader_charge_e": -1.36}}, "mean_anion_shifts_from_fluorite_A": {"tetragonal_along_a": 0.324, "polar_along_c": 0.421, "antipolar_along_c": 0.423}, "mean_stress_in_the_plane_GPa": 2.8}, "gap_eV": {"r²SCAN+rVV10": 4.3, "HSE06": 5.41}}}, "changes": {"from": "HfO2 with Sr on 3.12% of the cation sites and compensating vacancies on 1.56% of the O sites, stress-free", "the barrier to uniform reversal by the tetragonal structure, in meV per formula unit": {"r²SCAN+rVV10": -8.2, "r²SCAN": -8.2, "PBEsol": -6.7, "LDA": -2.4, "HSE06": -4.9, "methods_agree_on_the_sign": "yes"}, "the barrier to uniform reversal with the layers changing roles, in meV per formula unit": {"r²SCAN+rVV10": -7.4, "r²SCAN": -3.2, "PBEsol": -11.8, "HSE06": 1.4, "methods_agree_on_the_sign": "too close to tell among these, but there is no value in LDA", "note": "The other case's record lists a doubt on this."}, "the barrier to uniform reversal across the cation planes, in meV per formula unit": {"r²SCAN+rVV10": -0.2, "r²SCAN": -0.5, "PBEsol": -2.0, "LDA": -2.0, "HSE06": -3.2, "methods_agree_on_the_sign": "too close to tell"}, "the barrier on the lowest free path found, in meV per formula unit": {"r²SCAN+rVV10": -5.3, "r²SCAN": -10.8, "PBEsol": -8.3, "LDA": -3.9, "methods_agree_on_the_sign": "yes"}, "the polarisation that reverses by the tetragonal structure, in μC/cm²": {"r²SCAN+rVV10": 0.0, "r²SCAN": 0.2, "PBEsol": 0.2, "LDA": 0.2, "methods_agree_on_the_sign": "too close to tell"}, "the polarisation that reverses across the cation planes, in μC/cm²": {"r²SCAN+rVV10": 0.2, "r²SCAN": 0.0, "PBEsol": 0.0, "LDA": 0.0, "methods_agree_on_the_sign": "too close to tell"}}, "r²SCAN+rVV10_structure_at_the_top_by_the_tetragonal_structure": {"cell_A": [[10.376, 0.068, 0.012], [-0.11, 10.113, 0.012], [-0.11, 0.068, 10.145]], "fractional_positions": {"Sr": "0.9812 0.9857 0.0077", "Hf": "0.0102 0.0117 0.5163; 0.0009 0.2441 0.2532; 0.0040 0.2555 0.7672; 0.9992 0.5111 0.0174; 0.0024 0.4988 0.5008; 0.9922 0.7584 0.2786; 0.0085 0.7394 0.7493; 0.2440 0.9934 0.2548; 0.2402 0.0009 0.7622; 0.2474 0.2383 0.0057; 0.2542 0.2461 0.5045; 0.2470 0.4984 0.2547; 0.2428 0.5019 0.7568; 0.2571 0.7461 0.0133; 0.2621 0.7494 0.5083; 0.5113 0.0081 0.0080; 0.5085 0.0067 0.5119; 0.4830 0.2436 0.2537; 0.4867 0.2503 0.7548; 0.5063 0.5028 0.0098; 0.5048 0.4986 0.5142; 0.4928 0.7410 0.2635; 0.4917 0.7459 0.7598; 0.7345 0.0149 0.2601; 0.7421 0.0202 0.7587; 0.7512 0.2539 0.0125; 0.7631 0.2446 0.5054; 0.7479 0.4943 0.2669; 0.7572 0.5035 0.7623; 0.7458 0.7464 0.0331; 0.7575 0.7474 0.5198", "O": "0.1433 0.1280 0.1463; 0.1054 0.1342 0.3917; 0.1476 0.1347 0.6387; 0.1115 0.1269 0.8825; 0.0931 0.3731 0.1313; 0.1543 0.3789 0.3872; 0.0946 0.3860 0.6363; 0.1598 0.3668 0.8793; 0.1539 0.6123 0.1193; 0.1050 0.6234 0.3766; 0.1464 0.6352 0.6292; 0.1025 0.6106 0.8731; 0.1073 0.8622 0.1585; 0.1600 0.8858 0.4041; 0.0963 0.8908 0.6514; 0.1516 0.8601 0.8874; 0.3907 0.1076 0.1346; 0.3544 0.1161 0.3852; 0.3927 0.1181 0.6354; 0.3576 0.1160 0.8868; 0.3388 0.3553 0.1508; 0.4090 0.3638 0.4008; 0.3441 0.3663 0.6456; 0.4112 0.3633 0.9041; 0.3992 0.6111 0.1417; 0.3534 0.6168 0.3866; 0.3966 0.6181 0.6372; 0.3539 0.6171 0.8870; 0.3471 0.8547 0.1567; 0.4166 0.8629 0.4076; 0.3429 0.8616 0.6556; 0.4178 0.8645 0.9080; 0.6327 0.1387 0.1323; 0.6051 0.1388 0.3826; 0.6410 0.1481 0.6317; 0.6035 0.1434 0.8837; 0.5911 0.3871 0.1614; 0.6608 0.3955 0.4178; 0.5907 0.4040 0.6728; 0.6674 0.4121 0.9180; 0.6450 0.6314 0.1583; 0.6023 0.6452 0.4087; 0.6514 0.6481 0.6594; 0.5995 0.6590 0.9118; 0.5923 0.8865 0.1604; 0.6726 0.9038 0.4257; 0.5885 0.9046 0.6759; 0.7084 0.9205 0.9363; 0.8728 0.1375 0.1446; 0.8596 0.1101 0.3903; 0.8951 0.1225 0.6370; 0.8513 0.1514 0.8759; 0.8471 0.3862 0.1351; 0.9034 0.3654 0.3856; 0.8426 0.3712 0.6398; 0.9095 0.3976 0.8792; 0.8994 0.6332 0.1403; 0.8492 0.6197 0.3900; 0.8996 0.6171 0.6340; 0.8597 0.6625 0.8909; 0.8415 0.8673 0.1831; 0.9211 0.8482 0.4452; 0.8483 0.8641 0.7045"}}, "notes_on_the_results": {"doubts": ["In LDA the band with the layers changing roles settled on another way than in r²SCAN+rVV10, so its top (74.2 meV per formula unit) isn't counted as this route's barrier."]}, "run_times": ["tighter r²SCAN+rVV10 relaxations of the phases in our DFT code, 5 runs (95 atoms): 71 to 149 s each on 8 vCPUs (AMD EPYC, Intel Xeon).", "one route's r²SCAN+rVV10 relaxations and elastic bands in our DFT code, with starts and steps from PET-MAD, 5 runs (95 atoms): 613 to 1,366 s each on 8 vCPUs (AMD EPYC, Intel Xeon).", "a search for paths with PET-MAD, and its r²SCAN+rVV10 saddles in our DFT code, 2 runs (95 atoms): 1,931 to 2,545 s each on 16 vCPUs (AMD EPYC, Intel Xeon).", "r²SCAN+rVV10 single points in our DFT code, with a search for lower electronic states and Bader charges (95 atoms): 2,667 s on 8 vCPUs (AMD EPYC).", "the phases, bands and saddle relaxed again in r²SCAN, in our DFT code, with steps from PET-MAD (95 atoms): 4,197 s on 8 vCPUs (AMD EPYC).", "tighter r²SCAN relaxations of the phases in our DFT code (95 atoms): 432 s on 8 vCPUs (Intel Xeon).", "r²SCAN single points in our DFT code, with a search for lower electronic states (95 atoms): 681 s on 8 vCPUs (AMD EPYC).", "the phases, bands and saddle relaxed again in PBEsol, in our DFT code, with steps from PET-MAD (95 atoms): 4,338 s on 8 vCPUs (Intel Xeon).", "tighter PBEsol relaxations of the phases in our DFT code (95 atoms): 307 s on 8 vCPUs (Intel Xeon).", "PBEsol single points in our DFT code, with a search for lower electronic states (95 atoms): 327 s on 8 vCPUs (Intel Xeon).", "the phases, bands and saddle relaxed again in LDA, in our DFT code, with steps from PET-MAD (95 atoms): 4,343 s on 8 vCPUs (AMD EPYC).", "tighter LDA relaxations of the phases in our DFT code (95 atoms): 127 s on 8 vCPUs (Intel Xeon).", "LDA single points in our DFT code, with a search for lower electronic states (95 atoms): 288 s on 8 vCPUs (Intel Xeon).", "HSE06 single points in our DFT code, with a search for lower electronic states (95 atoms): 6,696 s on 16 vCPUs (AMD EPYC).", "r²SCAN+rVV10 single points in our DFT code, with a search for lower electronic states and Berry phases (95 atoms): 2,848 s on 8 vCPUs (Intel Xeon).", "r²SCAN single points in our DFT code, with a search for lower electronic states and Berry phases (95 atoms): 2,417 s on 8 vCPUs (AMD EPYC).", "PBEsol single points in our DFT code, with a search for lower electronic states and Berry phases (95 atoms): 874 s on 8 vCPUs (Intel Xeon).", "LDA single points in our DFT code, with a search for lower electronic states and Berry phases (95 atoms): 675 s on 8 vCPUs (AMD EPYC).", "r²SCAN+rVV10 single points in our DFT code, with a search for lower electronic states (95 atoms): 317 s on 8 vCPUs (Intel Xeon).", "HSE06 single points in our DFT code, with a search for lower electronic states (95 atoms): 75 s on one H100."]}